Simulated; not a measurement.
{"reaction": "Ge2H6 + H2O → GeH3(OH) + GeH4", "what": "Exchange of GeH3 in digermane with H2O, in the gas", "ligands": {"GeH3": "germyl", "OH": "hydroxo"}, "about": "Each species is calculated as one uncharged molecule in vacuum, in its lowest form found, whatever its form in a real solid, liquid or vapour. Molecules are chosen to fill series, and some have never been made.", "series": ["Exchange of GeH3 in GeH3(GeH3) with a co-reactant, in the gas"], "method": {"program": "The DFT code, in Gaussian basis sets, with all electrons and scalar relativity (X2C).", "structures": "Shapes, conformers and spins were searched with the learned potential OrbMol-v2. The lowest few of each spin were then relaxed in PBE0-D3(BJ), which also gave the harmonic vibrations. That used x2c-TZVPPall on C and H, and the energies' basis on other atoms.", "energies": "Single points on those structures, each with a search for lower electronic states, in x2c-TZVPPall (quadruple zeta from K on) with added diffuse functions, and with no counterpoise correction. Open shells are unrestricted, and so is a singlet where that lowers it. Each species has the spin that is lowest in ωB97M-V, which is the main method. ωB97M(2) is a double hybrid.", "CCSD(T)": "On restricted Hartree–Fock orbitals, in x2c-TZVPPall, plus MP2's change on going to x2c-QZVPPall with added diffuse functions. Hf to Hg instead have cc-pwCVTZ-PP and cc-pwCVQZ-PP, with core potentials. The valence is correlated, with any shells just under it, and the rest is frozen. It isn't extrapolated to a complete basis.", "thermal_terms": "An ideal gas at 1 bar, of rigid rotors with PBE0-D3(BJ)'s unscaled harmonic vibrations. The entropy of modes under about 100 cm⁻¹ is damped by Grimme's formula. Only one conformer counts, so entropies and free energies of floppy molecules are rough. All the methods share these terms, and the spin–orbit shift.", "charges_and_bond_orders": "Intrinsic charges and spin populations come from the DFT code's own form of intrinsic atomic orbitals, and bond orders are Wiberg–Mayer indices in similar orbitals.", "spin_orbit_coupling": "Only degenerate radicals' first-order lowering is counted, from their PBE0 orbitals, or for a free atom from the DFT code's built-in PBE atom."}, "check_against_measurements": "This reaction counts as unchecked, as the check had too few cases like it. On 30 measured exchange enthalpies (nearly all the mean, per ligand, of replacing all of a centre's halides, methyls or hydrides with HF or water), ωB97M-V is off by a mean of 5 kJ/mol (11%), and passes the marks that were set beforehand.", "check_of_the_search": "Of 139 random reactions that were searched again, with 2.5 times the effort and other random starts, 0 of 263 species and 2 of 32 saddles came out over 4 kJ/mol lower. The largest fall in a barrier was 41 kJ/mol (13%). The reaction enthalpies moved by a mean of 0.1 kJ/mol (0.04%). That leaves out 1 whose repeat hadn't ended.", "products_less_reactants": {"enthalpy_at_298_K_kJ_per_mol": {"ωB97M-V": 11.4, "PBE0-D3(BJ)": 21.4, "r²SCAN-D4": 12.2, "ωB97M(2)": 10.4, "CCSD(T)": 14.5}, "agreement": "The 5 values agree on its sign. They span 11 kJ/mol, or 97% of ωB97M-V's.", "its_parts_kJ_per_mol": {"ωB97M-V electronic energy": 18.1, "spin–orbit shift": 0.0, "PBE0-D3(BJ) zero-point energy": -3.9, "heating to 298 K": -2.8}, "PBE0-D3(BJ)_entropy_at_298_K_J_per_mol_K": 2, "ωB97M-V_Gibbs_energy_at_1_bar_kJ_per_mol": {"298 K": 11, "500 K": 11, "700 K": 11}, "D3(BJ)_dispersion's_part_of_PBE0's_value_kJ_per_mol": 2.6}, "barrier": {"path": "One step, in the reactant's spin, in which one molecule of the co-reactant binds to the centre, and passes a hydrogen to the leaving ligand's donor atom. No other mechanism was searched, and one may be faster. Any complex of the two reactants isn't calculated here. Where a Lewis acid meets a base such as NH3 or H2O, the barrier from their complex can be higher by 100 kJ/mol or more.", "search": "It's the lowest found in 16 tries with the learned potential OrbMol-v2, refined in PBE0-D3(BJ). It was followed downhill to both sides in PBE0-D3(BJ) too.", "check_against_measurements": "This kind of step is unchecked, as the check had no such case. A check on 9 measured activation energies (of β-hydride elimination from alkyls of B, Al and Ga, and of the decay of SiH4, Si2H6 and GeH4) missed its marks, as only 5 gave a saddle in PBE0. With ωB97M-V added for such saddles, 9 of the same cases give one, and ωB97M-V is off by a mean of 10 kJ/mol (6.3%), and most on Si2H6, whose saddle lies under its products. Its changes between like molecules are 83% off, and too few are clear for a verdict.", "from_the_separate_reactants_to_the_saddle_without_tunnelling": {"enthalpy_at_298_K_kJ_per_mol": {"ωB97M-V": 189.1, "PBE0-D3(BJ)": 181.1, "r²SCAN-D4": 177.0, "ωB97M(2)": 196.8, "CCSD(T)": 200.9}, "agreement": "The 5 values agree on its sign. They span 24 kJ/mol, or 13% of ωB97M-V's.", "its_parts_kJ_per_mol": {"ωB97M-V electronic energy": 195.4, "spin–orbit shift": 0.0, "PBE0-D3(BJ) zero-point energy": -1.4, "heating to 298 K": -4.9}, "PBE0-D3(BJ)_entropy_at_298_K_J_per_mol_K": -125, "ωB97M-V_Gibbs_energy_at_1_bar_kJ_per_mol": {"298 K": 226, "500 K": 252, "700 K": 278}, "D3(BJ)_dispersion's_part_of_PBE0's_value_kJ_per_mol": -6.0}, "saddle_in_PBE0-D3(BJ)": {"imaginary_wavenumber_cm⁻¹": 341, "breaking": [{"bond": "O–H", "length_Å": 1.052, "order": 0.56}, {"bond": "Ge–Ge", "length_Å": 3.018, "order": 0.37}], "forming": [{"bond": "Ge–H", "length_Å": 2.114, "order": 0.26}, {"bond": "Ge–O", "length_Å": 2.004, "order": 0.45}], "moving_hydrogen's_intrinsic_charge_e": 0.31, "centre's_intrinsic_charge_e": 0.58, "atoms_Å": "Ge 0.000 0.000 0.000; H 1.331 -0.660 -0.288; H -1.145 -0.770 -0.679; H -0.373 0.228 1.456; Ge 1.652 2.363 0.892; H 2.733 3.335 0.364; H 2.463 1.286 1.653; H 0.951 3.148 2.028; O -0.265 1.470 -1.335; H 0.349 2.094 -0.751; H -1.167 1.815 -1.408"}}, "rates": {"method": "Transition-state theory for this one path, with no tunnelling or recrossing, for a free precursor molecule in 100 Pa of the co-reactant. It's capped where the step or its reverse would outrun the collisions of hard spheres 5 Å across. Where the two bind by over about 90 kJ/mol, most of the precursor can be held as their complex, and reacts more slowly than this. It's the forward rate alone, in the high-pressure limit, so a small molecule at a reactor's pressure can be far slower, and a surface far faster. The rates aren't checked against measurements, and an error of 10 kJ/mol changes one 8-fold at 300 °C. The methods share their entropies, whose error can be tenfold too, and isn't in the spread.", "200 °C": {"log10_of_the_rate_per_s": {"ωB97M-V": -17.5, "PBE0-D3(BJ)": -16.6, "r²SCAN-D4": -16.2, "ωB97M(2)": -18.3, "CCSD(T)": -18.8}, "spread_across_methods_in_powers_of_ten": 2.6, "in_ωB97M-V": {"set_by": "the saddle", "ΔH_kJ_per_mol": 189, "log10_of_the_prefactor_of_exp(−ΔH/RT)_per_s": 3.4}}, "300 °C": {"log10_of_the_rate_per_s": {"ωB97M-V": -13.8, "PBE0-D3(BJ)": -13.1, "r²SCAN-D4": -12.7, "ωB97M(2)": -14.5, "CCSD(T)": -14.9}, "spread_across_methods_in_powers_of_ten": 2.2, "in_ωB97M-V": {"set_by": "the saddle", "ΔH_kJ_per_mol": 189, "log10_of_the_prefactor_of_exp(−ΔH/RT)_per_s": 3.5}}, "400 °C": {"log10_of_the_rate_per_s": {"ωB97M-V": -11.2, "PBE0-D3(BJ)": -10.6, "r²SCAN-D4": -10.2, "ωB97M(2)": -11.8, "CCSD(T)": -12.1}, "spread_across_methods_in_powers_of_ten": 1.9, "in_ωB97M-V": {"set_by": "the saddle", "ΔH_kJ_per_mol": 190, "log10_of_the_prefactor_of_exp(−ΔH/RT)_per_s": 3.6}}}, "species": [{"species": "Ge2H6", "name": "digermane", "formula": "H6Ge2", "spin": "singlet", "starts_relaxed": {"by the learned potential": 16, "by DFT, until clearly higher": 4}, "in_PBE0-D3(BJ)": {"bonds_to_the_centre": [{"ligand": "H", "count": 3, "distances_Å": {"Ge–H": 1.528}, "bond_order": 0.97, "relaxed_force_constant_N_per_m": 267, "ligand's_intrinsic_charge_e": -0.07}, {"ligand": "GeH3", "count": 1, "distances_Å": {"Ge–Ge": 2.407}, "bond_order": 1.0, "relaxed_force_constant_N_per_m": 157, "ligand's_intrinsic_charge_e": 0.0}], "angles_degrees": {"Ge–Ge–H": [110], "H–Ge–H": [109]}, "centre's_charge_e": {"intrinsic": 0.21, "Bader": 1.01}, "dipole_moment_D": 0.0, "highest_filled_level_eV": -8.16, "orbital_gap_eV": 7.85, "zero_point_energy_kJ_per_mol": 121.1, "entropy_at_298_K_J_per_mol_K": 299, "strongest_harmonic_infrared_bands_[cm⁻¹,km/mol]": [[359, 33], [755, 451], [893, 123], [2136, 152], [2154, 460]], "atoms_Å": "Ge 0.000 0.000 0.000; H 0.716 -0.755 -1.120; H -1.397 0.384 -0.487; H -0.142 -0.933 1.202; Ge 1.244 1.969 0.609; H 1.383 2.902 -0.593; H 2.642 1.585 1.092; H 0.530 2.723 1.731"}}, {"species": "H2O", "name": "water", "formula": "H2O", "smiles": "O", "spin": "singlet"}, {"species": "GeH3(OH)", "name": "hydroxygermane", "formula": "H4GeO", "spin": "singlet", "starts_relaxed": {"by the learned potential": 24, "by DFT, until clearly higher": 3}, "in_PBE0-D3(BJ)": {"bonds_to_the_centre": [{"ligand": "H", "count": 2, "distances_Å": {"Ge–H": 1.532}, "bond_order": 0.93, "relaxed_force_constant_N_per_m": 265, "ligand's_intrinsic_charge_e": -0.12}, {"ligand": "H", "count": 1, "distances_Å": {"Ge–H": 1.521}, "bond_order": 0.96, "relaxed_force_constant_N_per_m": 279, "ligand's_intrinsic_charge_e": -0.09}, {"ligand": "OH", "count": 1, "distances_Å": {"Ge–O": 1.78}, "bond_order": 0.81, "relaxed_force_constant_N_per_m": 380, "ligand's_intrinsic_charge_e": -0.44}], "angles_degrees": {"H–Ge–H": [110, 112], "H–Ge–O": [104, 110]}, "centre's_charge_e": {"intrinsic": 0.76, "Bader": 1.68}, "dipole_moment_D": 1.49, "highest_filled_level_eV": -8.44, "orbital_gap_eV": 7.97, "zero_point_energy_kJ_per_mol": 96.1, "entropy_at_298_K_J_per_mol_K": 272, "strongest_harmonic_infrared_bands_[cm⁻¹,km/mol]": [[159, 90], [695, 122], [872, 110], [2136, 241], [2191, 94]], "atoms_Å": "Ge 0.000 0.000 0.000; H 0.223 -1.079 -1.064; H 0.047 1.397 -0.600; H -1.320 -0.255 0.734; O 1.348 -0.016 1.163; H 1.429 -0.851 1.625"}}, {"species": "GeH4", "name": "germane", "formula": "H4Ge", "smiles": "[GeH4]", "spin": "singlet"}], "run_times": ["search over shapes, conformers and spins, with the learned potential OrbMol-v2, 4 runs (3 to 8 atoms): 13 to 25 s each on 4 vCPUs (AMD EPYC).", "PBE0-D3(BJ) relaxations and vibrations, in the DFT code, 4 runs (3 to 8 atoms): 7 to 252 s each on 4 vCPUs (AMD EPYC).", "single points in four functionals, with PBE0's charges and bond orders, in the DFT code, 5 runs (3 to 11 atoms): 13 to 87 s each on 4 vCPUs (AMD EPYC).", "CCSD(T) in a triple-zeta basis, and MP2 in a quadruple-zeta one, in the DFT code, 2 runs (6 to 8 atoms): 6 to 24 s each on 8 vCPUs (AMD EPYC).", "CCSD(T) in a triple-zeta basis, and MP2 in a quadruple-zeta one, in the DFT code, 2 runs (3 to 5 atoms): 3 to 12 s each on 4 vCPUs (AMD EPYC).", "search for the saddle point, with the learned potential OrbMol-v2 (11 atoms): 186 s on 4 vCPUs (AMD EPYC).", "PBE0-D3(BJ) saddle search and vibrations, in the DFT code (11 atoms): 401 s on 4 vCPUs (AMD EPYC).", "CCSD(T) in a triple-zeta basis, and MP2 in a quadruple-zeta one, in the DFT code (11 atoms): 36 s on 16 vCPUs (AMD EPYC)."]}